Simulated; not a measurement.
{"formula": "Ba4Mg3Ag", "space_group": "P4/mmm", "property": "Bader charges", "method": {"name": "r²SCAN, with Bader's analysis of the density", "program": "our DFT code", "known_error": "In our tests on over 100 crystals, our DFT code's and VASP's mean charges of an element differed by 0.01 e in the median, and by about 0.3 e at most, in perchlorates, where our DFT code's match a calculation with all the electrons."}, "notes": ["Sites are numbered by element in the order of the structure's list, and are given only where an element's atoms differ by 0.05 e or more.", "A Bader charge is not an oxidation state: in a salt it's usually smaller, and in an alloy it also counts how the atoms share the space.", "Our own script averages the atoms' charges, and gives any maximum of the density on a bond between two like atoms of a non-metal or metalloid to those atoms.", "Electrons between the atoms, as in an electride, count as an atom's unless the density has a maximum there."], "structure": {"cell": {"a": 4.271, "c": 17.485}, "sites": [["Ba", "2g", 0, 0, 0.1286], ["Ba", "2g", 0, 0, 0.3879], ["Mg", "1c", 0.5, 0.5, 0], ["Mg", "2h", 0.5, 0.5, 0.2565], ["Ag", "1d", 0.5, 0.5, 0.5]], "relaxed_in": "r²SCAN", "starting_structure": "a calculated one from the Alexandria database"}, "values": {"mean_charges_e": {"Ba": 0.96, "Mg": -0.87, "Ag": -1.24}, "charges_of_unlike_sites_e": {"Ba1": 0.89, "Ba2": 1.03}, "mean_basin_volumes_Å3": {"Ba": 35.0, "Mg": 45.6, "Ag": 42.0}}, "ground_state": {"method": "r²SCAN", "program": "our DFT code", "energy_above_hull_meV_per_atom": 35, "magnetic_order": "none"}, "run_times": {"this_property": ["Our DFT code, r²SCAN single point with Bader charges (8 atoms, 256 k-points): 21 s on 4 vCPUs (AMD EPYC)."]}}